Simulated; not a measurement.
{"formula": "W2MnFe3", "space_group": "P6_3/mmc", "property": "plasma frequency and Fermi velocity", "method": {"name": "r²SCAN", "program": "The DFT code and BoltzTraP2 26.3.1", "known_error": "In our tests on 28 metals, its plasma frequencies missed the measured ones by 13% in the median and were mostly too high, most of all in the magnets Fe and FeSn, at 1.7 and 2.6 times the measured."}, "notes": ["BoltzTraP2 interpolated the bands from 308 irreducible k-points. The sums over the Fermi surface are at 300 K, without spin–orbit coupling. The plasma frequency is Drude's, unscreened. All electrons are taken to have one mean free path λ, which isn't calculated. Correlations that make electrons heavier are left out.", "These are the figures of the magnetic order that is given, and can change much with that order.", "The remaining notes are on the crystal's structure and ground state.", "r²SCAN puts the magnetic metals Cr, Fe and Co too low in energy beside many of their compounds, so one that has been made can seem unstable, most of all where that element is among its competing phases.", "r²SCAN can give a metal moments that are too large, or that the real one lacks, and can choose the wrong order."], "values": {"plasma_frequency_eV": 2.99, "rms_fermi_velocity_1e5_m_per_s": 2.32, "resistivity_times_mean_free_path_1e-16_ohm_m2": 13.9, "lowest_plasma_frequency_eV": 2.76, "highest_plasma_frequency_eV": 3.1, "resistivity_times_mean_free_path_along_best_axis_1e-16_ohm_m2": 13.7, "resistivity_times_mean_free_path_along_worst_axis_1e-16_ohm_m2": 14.2, "spin_polarisation_of_current_percent": 0}, "structure": {"cell": {"a": 4.704, "c": 7.862}, "sites": [["W", "4f", "1/3", "2/3", 0.0684], ["Mn", "2a", 0, 0, 0], ["Fe", "6h", 0.8274, 0.6548, 0.25]], "relaxed_in": "r²SCAN", "starting_structure": "a calculated one from the Open Quantum Materials Database"}, "ground_state": {"method": "r²SCAN", "program": "dft", "energy_above_hull_meV_per_atom": 137, "magnetic_order": "ferrimagnetic"}, "notes_on_the_results": {"notes": ["The plasma frequency is 3.10 eV in the ab plane and 2.76 along c, with a root mean square of 2.99.", "The resistivity times λ is 13.7 × 10⁻¹⁶ Ω m² in the ab plane and 14.2 along c, with a harmonic mean of 13.9.", "The mean plasma frequency is 2.11 eV for the majority spin and 2.12 eV for the minority spin, which add in squares. In these sums the two spins have 0.31 and 0.49 states per eV and atom, with root-mean-square velocities of 2.63 and 2.09 × 10⁵ m/s. With one relaxation time, the current's spin polarisation is 0%."]}, "run_times": {"this_property": ["r²SCAN single point with band energies, 5 runs (12 atoms, 847 k-points, spin-polarised): from 17 s (bands at 56 k-points) to 41 s (bands at 320 k-points) on 16 vCPUs (AMD EPYC), summing to 2.5 min.", "BoltzTraP2, band interpolation and Boltzmann transport, 3 runs (12 atoms): from 7 s (17 bands, 56 irreducible k-points) to 8 s (17 bands, 308 irreducible k-points) on 4 vCPUs (AMD EPYC), summing to 22 s.", "Together these used 42 vCPU-minutes."]}}